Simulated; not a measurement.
{"formula": "LaRu2AlC", "space_group": "Cmcm", "property": "electric field gradients and quadrupole couplings", "method": {"name": "r²SCAN", "program": "dft", "known_error": "In our tests on 74 crystals, 83 quadrupole couplings of various elements lay typically 10% from the measured ones, and within 25% four times in five, though small ones can be far off."}, "notes": ["The gradients are for atoms at rest. Vzz is the tensor's principal value of largest size. A coupling is the size of eQVzz/h, for the isotope's tabulated quadrupole moment Q (Stone, IAEA, INDC(NDS)-0833, 2021)."], "caution": "Some of these results are doubtful; see the notes after them.", "values": {"sites": {"La": {"Vzz_1e21_V_per_m2": -6.97, "asymmetry": 0.63, "isotope": "139La", "quadrupole_coupling_size_MHz": 34.7, "highest_NQR_line_MHz": 7.13}, "Ru": {"Vzz_1e21_V_per_m2": 3.1, "asymmetry": 0.84, "isotope": "101Ru", "quadrupole_coupling_size_MHz": 34.4, "highest_NQR_line_MHz": 9.35}, "Al": {"Vzz_1e21_V_per_m2": 1.96, "asymmetry": 0.05, "Vzz_axis": "along b", "isotope": "27Al", "quadrupole_coupling_size_MHz": 6.94, "highest_NQR_line_MHz": 2.08}, "C": {"Vzz_1e21_V_per_m2": -2.95, "asymmetry": 0.12}}}, "structure": {"cell": {"a": 4.144, "b": 11.217, "c": 7.218}, "sites": [["La", "4c", 0, 0.4461, 0.25], ["Ru", "8f", 0, 0.1621, 0.0592], ["Al", "4c", 0, 0.7246, 0.25], ["C", "4a", 0, 0, 0]], "relaxed_in": "r²SCAN", "starting_structure": "a calculated one from the Alexandria database"}, "ground_state": {"method": "r²SCAN", "program": "dft", "energy_above_hull_meV_per_atom": 39, "magnetic_order": "none"}, "notes_on_the_results": {"notes": ["By Löwdin's projections, Al's p orbital along the axis of Vzz holds 0.70 electrons, and the two across it 0.77 each on average. These counts move charge from anions to cations, so they compare only between sites with like neighbours, and to about 0.03 electron. In our tests an imbalance of under 0.2 electron followed the gradient poorly.", "At La, Ru and C, a coarser mesh of k-points may change the gradient by up to a quarter, or by 0.04 × 10²¹ V/m² where it is small.", "Where the asymmetry is near 1, Vzz's sign and axis say little."]}, "run_times": {"this_property": ["r²SCAN single point with electric field gradients, 2 runs (10 atoms): 13 s (1,152 k-points) and 17 s (2,400 k-points) on 16 vCPUs (AMD EPYC).", "r²SCAN single point (10 atoms, 540 k-points): 32 s on 4 vCPUs (AMD EPYC).", "Together these used 10 vCPU-minutes."]}}